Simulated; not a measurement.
{"formula": "InAl2CrSe6", "space_group": "C2/c", "property": "electric field gradients and quadrupole couplings", "method": {"name": "r²SCAN", "program": "dft", "known_error": "In our tests on 74 crystals, none a known magnet or with a U, 83 quadrupole couplings lay typically 10% from the measured ones, but small ones can be far off, and in four salts with nearly degenerate d orbitals Fe's Mössbauer splittings were mostly 1.6 to 3 times too large."}, "notes": ["The gradients are for atoms at rest. Vzz is the tensor's principal value of largest size. A coupling is the size of eQVzz/h, for the isotope's tabulated quadrupole moment Q (Stone, IAEA, INDC(NDS)-0833, 2021). A site's number counts its element's sites in the structure's order.", "Spin–orbit coupling is left out, which can move the gradients at and beside In. In our tests it moved some heavy elements' by next to nothing, and Bi's in Bi₂Se₃ by over half.", "The gradients are those of the magnetic state, whose order, uneven filling of the orbitals or slight distortion can give a site a gradient or an asymmetry that the structure's symmetry forbids. Where it makes a site's atoms differ, the largest is given. An NQR line leaves out the hyperfine field of that order, which would split it.", "The remaining notes are on the crystal's structure and ground state.", "r²SCAN can choose the wrong magnetic order, or give one to a crystal that really has none."], "caution": "Some of these results are doubtful; see the notes after them.", "structure": {"cell": {"a": 12.554, "b": 11.523, "c": 6.676, "beta": 101.78}, "sites": [["In", "4e", 0, 0.2321, 0.25], ["Al", "8f", 0.1906, 0.0931, 0.7986], ["Cr", "4e", 0, 0.5888, 0.25], ["Se", "8f", 0.1097, 0.4198, 0.1179], ["Se", "8f", 0.128, 0.2678, 0.6216], ["Se", "8f", 0.1322, 0.0771, 0.1114]], "relaxed_in": "r²SCAN", "starting_structure": "a calculated one from the Alexandria database"}, "values": {"sites": {"In": {"Vzz_1e21_V_per_m2": -7.29, "asymmetry": 0.01, "isotope": "115In", "quadrupole_coupling_size_MHz": 136, "highest_NQR_line_MHz": 22.7}, "Al": {"Vzz_1e21_V_per_m2": 1.0, "asymmetry": 0.92, "Vzz_axis": "at 60° to its shortest bond (to Se)", "isotope": "27Al", "quadrupole_coupling_size_MHz": 3.55, "highest_NQR_line_MHz": 0.952}, "Cr": {"Vzz_1e21_V_per_m2": -0.62, "asymmetry": 0.2, "isotope": "53Cr", "quadrupole_coupling_size_MHz": 2.24, "highest_NQR_line_MHz": 1.13}, "Se1": {"Vzz_1e21_V_per_m2": 8.19, "asymmetry": 0.57}, "Se2": {"Vzz_1e21_V_per_m2": -20.1, "asymmetry": 0.28}, "Se3": {"Vzz_1e21_V_per_m2": -27.1, "asymmetry": 0.06}}}, "ground_state": {"method": "r²SCAN", "program": "dft", "energy_above_hull_meV_per_atom": 78, "magnetic_order": "antiferromagnetic"}, "notes_on_the_results": {"notes": ["By Löwdin's projections, Al's p orbital along the axis of Vzz holds 0.53 electrons, and the two across it 0.55 each on average. These counts move charge from anions to cations, so they compare only between sites with like neighbours, and to about 0.03 electron. In our tests an imbalance of under 0.2 electron followed the gradient poorly.", "Where the asymmetry is near 1, Vzz's sign and axis say little.", "The remaining notes are on the crystal's structure and ground state.", "Without a U, the gap in r²SCAN of a compound with moments on an open d shell can be several times too narrow."]}, "run_times": {"this_property": ["r²SCAN single point with electric field gradients (40 atoms, 48 k-points, spin-polarised): 98 s on 16 vCPUs (Intel Xeon).", "r²SCAN single point (40 atoms, 48 k-points, spin-polarised): 1.9 min on 16 vCPUs (AMD EPYC).", "Together these used 56 vCPU-minutes."]}}